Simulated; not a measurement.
{"material": "amorphous SiO₂/largely crystalline HfO₂ with an oxide layer of 75% Ce and 25% V", "family": "dipole layers between amorphous silica and largely crystalline hafnia", "design": {"dopant": "V", "codopant": "Ce", "share": 75}, "added_cations_1e14_per_cm2": {"Ce": 5.44, "V": 1.81}, "method": "Learned potentials made this structure. NEP89 quenched the two films, and PET-MAD relaxed them, and then, with every mass set to 25 u, melted the middle of the stack at 5000 K, held it at 3200 K for 4.5 ps, cooled it to 1400 K in 9 ps and then to 100 K, and relaxed it. r²SCAN at 500 eV (PAW, Γ point, dipole correction) then relaxed it for up to 12 steps, towards 0.12 eV/Å. Atoms tagged 0 stayed where the potentials put them, and those tagged 2 moved as one body. The undoped stacks' and crystalline oxides' values were calculated beforehand in the DFT code, with the same PAW files. A threshold shift is the vacuum step of a blank, which is the same stack with a layer of HfO₂, less this stack's.", "check_against_measurements": "This method missed its check: for six elements, differences between mean shifts were 0.32 V off, where 0.25 was allowed and predicting no change gives 0.44. That supports a large change's direction, and not its size. The other quantities are unchecked. No measured shift was compared for Ce. No measured shift was compared for V.", "limits": "There is no silicon channel, gate metal or fixed charge, and the layer was put at the interface by hand. The potentials have no explicit long-range electrostatics. PET-MAD's energies favour large dipoles more than r²SCAN's do, so it probably exaggerates differences between layers. The slab's free faces can set its gap. The melt's height is fixed by an assumed volume for each oxide, which the added thickness mostly repeats.", "note": "This is one small glass. Its step scatters from glass to glass by 0.6 to 1.2 V, depending on the layer, so only the mean of many is a prediction. A state's shares are as the DFT code divides it among the atoms, and another division would give other shares.", "zero_of_the_shifts": "The blank only adds HfO₂ to HfO₂, which should shift nothing, yet its vacuum step lies 0.26 ± 0.05 V from that of the stack with no layer, for an unknown cause. So the zero of these shifts is unsure by about that much, and those from the blank were mostly more negative than the measured ones.", "threshold_shift_of_all_cells_V": {"mean": -0.461, "standard_error": 0.061, "cells": 122, "mean_from_the_stack_with_no_layer": -0.198}, "r2SCAN": {"vacuum_step_hafnia_less_silica_eV": -1.608, "slab_gap_eV": 1.462, "highest_filled_state_shares": {"O": 0.95, "Si": 0.04, "Hf": 0.0, "V": 0.0, "Ce": 0.01}, "lowest_empty_state_shares": {"O": 0.04, "Si": 0.0, "Hf": 0.0, "V": 0.01, "Ce": 0.96}, "threshold_shift_V": -0.019, "largest_force_left_eV_per_angstrom": 0.972, "dopants": {"Ce": {"effective_coordination_number": 5.33, "oxygen_bond_angstrom": 2.255, "share_of_its_oxygens_on_Si": 0.5, "share_of_its_oxygens_on_Hf": 0.39}, "V": {"effective_coordination_number": 4.19, "oxygen_bond_angstrom": 1.737, "share_of_its_oxygens_on_Si": 0.0, "share_of_its_oxygens_on_Hf": 0.56}}, "Si_O_Si_bridges": 42, "oxygens_on_one_Si": 13, "O_O_bonds": 0}, "structure_from_the_learned_potentials": {"cell_angstrom": [10.5, 10.5, 30.0], "elements": "O O O Si O Si Si Si O O O O O O Si O Si Si O O O O O O Si O Si O O Si Si Si O Si O O O Si Si O O O O O O O O Si O O O Si O Si O O O O O O Si O Si O Si O Si O Si O Si O O O O O O O Hf O O O O O O Hf Hf Hf O Hf O Hf O O Hf O O O O O O O O O O Hf O O Hf O O O O Hf O Hf Hf O O O O Hf O Hf O O Hf O O O Hf Hf O O Hf Hf Hf Hf O Hf Hf O O Hf V Ce O O O O O O O Ce O Ce O O O O O O O O Ce Ce O Ce V", "tags": "1010001111111110011110001100010101011111001110111010111000000010011100001121121121221222111112221212112112221122111122222121122111112122222122211111111111111111111111111", "positions_angstrom": [[5.117, 8.162, 12.118], [4.009, 0.845, 5.965], [2.848, 2.316, 12.75], [4.506, 9.771, 6.08], [3.148, 3.468, 6.432], [2.521, 4.906, 7.028], [3.249, 5.124, 9.99], [9.238, 2.966, 9.507], [4.454, 0.107, 12.323], [9.053, 8.509, 10.284], [8.267, 5.902, 18.7], [7.801, 9.368, 14.915], [3.965, 5.102, 13.24], [8.433, 7.924, 12.856], [5.537, 4.765, 13.579], [4.399, 2.02, 8.325], [7.486, 9.611, 6.271], [4.089, 2.194, 9.902], [6.365, 4.294, 12.252], [3.107, 1.038, 10.464], [7.021, 10.076, 12.41], [7.993, 0.663, 6.13], [10.472, 0.589, 6.514], [8.596, 8.468, 5.857], [5.607, 9.646, 11.707], [7.272, 6.659, 10.921], [9.773, 7.464, 6.413], [3.448, 8.718, 5.368], [9.188, 4.302, 8.542], [3.026, 0.827, 12.1], [3.411, 1.947, 7.027], [8.661, 7.342, 11.371], [0.634, 7.739, 5.523], [0.46, 0.501, 13.54], [2.069, 1.305, 7.685], [1.692, 0.002, 12.558], [1.802, 5.53, 10.641], [8.2, 9.471, 13.352], [4.103, 5.986, 17.025], [8.029, 3.039, 10.581], [2.666, 6.396, 6.32], [0.243, 10.16, 8.91], [9.615, 10.203, 13.137], [3.269, 3.551, 10.329], [0.091, 2.076, 13.228], [9.349, 5.873, 6.34], [5.778, 9.769, 10.071], [1.064, 6.869, 11.278], [1.112, 8.023, 10.15], [8.902, 1.745, 8.408], [5.523, 2.337, 10.636], [9.834, 4.478, 7.053], [4.379, 6.048, 10.687], [6.542, 3.588, 10.801], [0.092, 2.953, 10.404], [1.863, 9.152, 7.209], [10.144, 7.732, 7.989], [6.03, 9.548, 5.498], [9.42, 3.087, 6.248], [0.948, 4.583, 7.202], [9.185, 1.55, 6.808], [3.348, 5.159, 8.386], [5.919, 6.269, 10.105], [7.209, 9.273, 7.834], [2.166, 7.961, 6.094], [6.225, 4.726, 9.65], [10.362, 8.64, 9.322], [0.236, 4.899, 14.128], [1.078, 0.036, 7.57], [4.611, 9.432, 7.677], [5.838, 8.989, 8.632], [5.655, 7.423, 9.02], [0.58, 2.76, 18.778], [10.036, 4.19, 16.803], [1.608, 4.213, 24.579], [5.326, 0.553, 16.687], [8.169, 7.804, 20.402], [4.047, 0.704, 24.629], [1.977, 7.916, 16.848], [2.898, 1.428, 17.266], [1.643, 2.466, 22.623], [5.207, 8.771, 14.955], [1.607, 0.713, 24.576], [6.86, 7.708, 24.58], [3.396, 2.1, 19.766], [5.485, 4.207, 23.106], [0.236, 4.21, 23.104], [8.153, 5.956, 24.204], [0.362, 4.207, 20.959], [7.135, 2.354, 20.374], [8.362, 8.609, 17.6], [1.598, 6.004, 20.479], [2.645, 8.856, 15.217], [4.05, 4.206, 24.63], [5.484, 0.705, 23.107], [9.298, 0.709, 24.632], [0.872, 8.728, 18.523], [1.645, 9.458, 22.622], [0.359, 6.886, 16.272], [9.3, 4.208, 24.629], [0.303, 5.941, 18.959], [0.317, 7.734, 20.944], [9.616, 2.461, 22.814], [3.054, 6.649, 18.169], [0.808, 0.676, 20.887], [8.151, 9.456, 24.205], [9.621, 9.461, 22.816], [4.368, 2.456, 22.816], [6.951, 9.521, 20.571], [3.417, 9.843, 19.889], [6.895, 5.958, 22.62], [9.619, 5.958, 22.81], [2.826, 4.444, 20.274], [4.505, 3.892, 19.361], [5.667, 7.816, 20.962], [9.527, 4.182, 19.024], [8.15, 2.458, 24.207], [4.37, 9.455, 22.814], [6.896, 9.452, 22.623], [6.859, 4.21, 24.576], [1.609, 7.707, 24.573], [4.268, 0.626, 18.57], [1.646, 5.955, 22.617], [9.508, 7.586, 18.896], [5.295, 5.89, 19.423], [4.37, 5.956, 22.813], [0.234, 0.712, 23.106], [5.862, 0.73, 21.059], [9.212, 1.101, 16.588], [5.739, 3.966, 20.945], [1.597, 9.321, 20.437], [1.599, 2.549, 20.464], [9.301, 7.706, 24.626], [8.131, 0.443, 19.83], [0.236, 7.707, 23.101], [5.488, 7.705, 23.107], [2.9, 5.955, 24.202], [2.9, 2.457, 24.205], [4.05, 7.705, 24.63], [7.048, 5.949, 20.423], [2.901, 9.454, 24.204], [6.893, 2.456, 22.624], [6.856, 0.707, 24.576], [4.447, 7.915, 19.254], [4.144, 9.817, 15.713], [3.795, 7.247, 13.575], [8.494, 5.921, 15.362], [2.883, 7.556, 20.551], [3.201, 6.402, 15.751], [5.712, 2.216, 18.842], [8.195, 4.224, 20.637], [0.842, 0.449, 15.099], [1.835, 7.234, 12.618], [4.051, 2.56, 15.592], [4.286, 4.402, 17.329], [7.123, 7.498, 15.802], [9.994, 6.378, 11.445], [3.762, 0.585, 14.683], [5.414, 6.951, 17.162], [5.966, 6.218, 14.227], [8.238, 2.68, 18.651], [3.627, 9.189, 17.488], [5.657, 3.571, 14.662], [5.832, 9.521, 18.892], [7.686, 0.481, 17.541], [1.12, 3.542, 12.258], [2.1, 3.223, 15.444], [0.754, 2.05, 16.547], [10.11, 5.432, 15.582]]}, "structure_after_r2SCAN": {"cell_angstrom": [10.5, 10.5, 30.0], "elements": "O O O Si O Si Si Si O O O O O O Si O Si Si O O O O O O Si O Si O O Si Si Si O Si O O O Si Si O O O O O O O O Si O O O Si O Si O O O O O O Si O Si O Si O Si O Si O Si O O O O O O O Hf O O O O O O Hf Hf Hf O Hf O Hf O O Hf O O O O O O O O O O Hf O O Hf O O O O Hf O Hf Hf O O O O Hf O Hf O O Hf O O O Hf Hf O O Hf Hf Hf Hf O Hf Hf O O Hf V Ce O O O O O O O Ce O Ce O O O O O O O O Ce Ce O Ce V", "tags": "1010001111111110011110001100010101011111001110111010111000000010011100001121121121221222111112221212112112221122111122222121122111112122222122211111111111111111111111111", "positions_angstrom": [[5.514, 7.688, 11.605], [4.009, 0.845, 5.965], [2.946, 1.916, 12.615], [4.506, 9.771, 6.08], [3.148, 3.468, 6.432], [2.521, 4.906, 7.028], [3.162, 4.995, 9.959], [9.187, 2.956, 9.481], [4.173, -0.694, 12.09], [9.105, 8.538, 10.33], [8.074, 5.548, 18.163], [7.747, 9.296, 14.836], [4.035, 4.57, 13.268], [8.286, 7.783, 12.816], [5.651, 4.476, 13.582], [4.399, 2.02, 8.325], [7.486, 9.611, 6.271], [4.089, 2.105, 9.904], [6.517, 4.237, 12.263], [3.216, 0.823, 10.376], [6.811, 9.925, 12.416], [7.993, 0.663, 6.13], [10.472, 0.589, 6.514], [8.596, 8.468, 5.857], [5.601, 9.327, 11.54], [7.428, 6.501, 10.726], [9.773, 7.464, 6.413], [3.448, 8.718, 5.368], [9.188, 4.302, 8.542], [3.001, 0.424, 11.951], [3.411, 1.947, 7.027], [8.664, 7.278, 11.299], [0.634, 7.739, 5.523], [0.405, 0.11, 13.391], [2.069, 1.305, 7.685], [1.579, -0.257, 12.306], [1.645, 5.323, 10.49], [8.081, 9.348, 13.256], [3.835, 5.748, 16.572], [7.931, 3.079, 10.463], [2.666, 6.396, 6.32], [0.243, 10.16, 8.91], [9.486, 10.039, 12.891], [3.164, 3.413, 10.304], [0.191, 1.724, 13.344], [9.349, 5.873, 6.34], [5.807, 9.818, 10.021], [1.028, 6.705, 11.132], [1.146, 7.928, 10.083], [8.902, 1.745, 8.408], [5.476, 2.346, 10.686], [9.834, 4.478, 7.053], [4.117, 6.031, 10.781], [6.468, 3.641, 10.752], [0.014, 2.802, 10.426], [1.863, 9.152, 7.209], [10.144, 7.732, 7.989], [6.03, 9.548, 5.498], [9.42, 3.087, 6.248], [0.948, 4.583, 7.202], [9.185, 1.55, 6.808], [3.348, 5.159, 8.386], [5.78, 6.47, 10.35], [7.209, 9.273, 7.834], [2.166, 7.961, 6.094], [5.933, 4.851, 9.801], [10.38, 8.632, 9.318], [0.042, 4.646, 13.644], [1.078, 0.036, 7.57], [4.611, 9.432, 7.677], [5.838, 8.989, 8.632], [5.655, 7.423, 9.02], [0.387, 2.36, 18.2], [9.945, 3.93, 16.313], [1.374, 3.805, 24.005], [5.346, 0.055, 16.248], [7.962, 7.399, 19.92], [3.813, 0.296, 24.055], [1.79, 7.756, 16.224], [2.914, 1.324, 16.689], [1.41, 2.058, 22.048], [5.265, 8.461, 14.47], [1.373, 0.305, 24.001], [6.626, 7.299, 24.006], [3.194, 1.683, 19.242], [5.251, 3.799, 22.532], [0.003, 3.802, 22.529], [7.919, 5.548, 23.629], [0.145, 3.805, 20.379], [6.916, 1.974, 19.831], [8.202, 8.276, 17.241], [1.44, 5.616, 19.922], [2.712, 8.505, 14.585], [3.816, 3.798, 24.056], [5.251, 0.297, 22.533], [9.064, 0.301, 24.057], [0.658, 8.412, 18.003], [1.412, 9.05, 22.047], [0.154, 6.666, 15.75], [9.067, 3.8, 24.055], [0.12, 5.559, 18.428], [0.093, 7.345, 20.361], [9.382, 2.053, 22.239], [2.755, 6.434, 17.663], [0.589, 0.286, 20.318], [7.917, 9.048, 23.631], [9.387, 9.053, 22.242], [4.134, 2.048, 22.242], [6.773, 9.139, 19.999], [3.212, 9.453, 19.31], [6.661, 5.55, 22.046], [9.385, 5.55, 22.236], [2.602, 4.036, 19.675], [4.286, 3.491, 18.773], [5.471, 7.414, 20.412], [9.338, 3.824, 18.516], [7.916, 2.05, 23.632], [4.136, 9.047, 22.239], [6.662, 9.044, 22.048], [6.626, 3.802, 24.002], [1.375, 7.298, 23.999], [4.123, 0.272, 18.051], [1.412, 5.546, 22.043], [9.374, 7.212, 18.483], [5.056, 5.487, 18.897], [4.136, 5.548, 22.239], [-0.0, 0.303, 22.532], [5.634, 0.335, 20.47], [9.108, 1.027, 15.976], [5.504, 3.557, 20.371], [1.405, 8.948, 19.89], [1.392, 2.149, 19.902], [9.067, 7.298, 24.052], [7.925, 0.096, 19.287], [0.003, 7.299, 22.527], [5.254, 7.297, 22.532], [2.667, 5.547, 23.628], [2.666, 2.049, 23.63], [3.816, 7.297, 24.056], [6.82, 5.561, 19.868], [2.667, 9.046, 23.63], [6.659, 2.048, 22.049], [6.623, 0.298, 24.002], [4.236, 7.566, 18.794], [4.157, 9.519, 15.227], [3.832, 6.95, 13.242], [8.316, 5.604, 14.972], [2.668, 7.19, 20.096], [2.955, 6.152, 15.28], [5.544, 1.869, 18.258], [7.978, 3.846, 20.095], [0.784, -0.193, 14.926], [1.872, 6.935, 12.466], [3.919, 2.442, 14.98], [4.046, 4.17, 16.808], [7.046, 7.282, 15.589], [9.98, 6.335, 11.394], [3.784, 0.317, 14.28], [5.11, 6.758, 16.751], [5.86, 5.996, 14.147], [8.062, 2.316, 18.108], [3.352, 9.056, 16.879], [5.822, 3.272, 14.62], [5.611, 9.109, 18.372], [7.608, 0.275, 16.958], [1.123, 3.264, 12.219], [1.943, 3.128, 14.907], [0.67, 1.781, 16.008], [9.934, 5.183, 15.131]]}, "run_times": ["melt and quench of 2 cells with the learned potential PET-MAD, 64 runs (169 atoms): 2,076 to 7,426 s each on 4 vCPUs (AMD EPYC, Intel Xeon).", "r²SCAN relaxation, 126 runs (169 atoms): 527 to 4,284 s each on 16 vCPUs (AMD EPYC, Intel Xeon).", "HSE06 single point, 4 runs (169 atoms): 1,064 to 1,341 s each on 16 vCPUs (AMD EPYC, Intel Xeon).", "r²SCAN relaxation, with no result as it passed its time limit: 21,604 s on 16 vCPUs (Intel Xeon)."]}